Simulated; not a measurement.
{"formula": "Mn3TiP6Te2O24", "space_group": "R3", "property": "refractive index and optical absorption", "method": {"name": "r²SCAN+U by independent particles, moved to HSE06's gap, without excitons, local fields, phonons or spin–orbit coupling", "program": "dft", "known_error": "We have no test on magnets, and in our tests on 54 other crystals with direct gaps over 1.2 eV, it missed the refractive index measured below the gap by 3% on average."}, "notes": ["In a magnet one shift for all transitions is crude, and those within an ion's own shell, which colour many such crystals, are missing. If p, d or f levels of Te form a band edge, spin–orbit coupling mixes them, which can brighten a weak or forbidden transition, though not one that parity forbids, and can shrink the spread between polarisations.", "The onsets share the error of HSE06's gap. In our tests on 44 magnetic insulators of 3d metals, HSE06 missed the measured gap, mostly an edge of absorption, by 0.7 eV on average, and was usually too wide.", "Coordinates of k are in the reciprocal axes of the conventional cell.", "The remaining notes are on the crystal's structure and ground state.", "In our tests on oxides of divalent Mn or Ni, the gap in r²SCAN with a U was mostly too narrow, by up to 1.8 eV.", "With spin–orbit coupling a gap in r²SCAN+U is usually too narrow, so it needn't be nearer the real one than the gap without.", "r²SCAN+U can choose the wrong magnetic order, or give one to a crystal that really has none."], "caution": "Some of these results are doubtful; see the notes after them.", "structure": {"cell": {"a": 8.795, "c": 21.819}, "sites": [["Mn", "3a", 0, 0, 0], ["Mn", "3a", 0, 0, 0.1808], ["Mn", "3a", 0, 0, 0.4913], ["Ti", "3a", 0, 0, 0.6821], ["P", "9b", 0.0264, 0.6681, 0.7417], ["P", "9b", 0.0396, 0.3716, 0.2451], ["Te", "3a", 0, 0, 0.3471], ["Te", "3a", 0, 0, 0.8566], ["O", "9b", 0.0089, 0.8393, 0.4091], ["O", "9b", 0.0266, 0.7935, 0.0169], ["O", "9b", 0.0126, 0.1894, 0.2552], ["O", "9b", 0.0218, 0.1958, 0.6322], ["O", "9b", 0.1194, 0.676, 0.8003], ["O", "9b", 0.1085, 0.4511, 0.1837], ["O", "9b", 0.1633, 0.6697, 0.4047], ["O", "9b", 0.1743, 0.4919, 0.5795]], "relaxed_in": "r²SCAN+U (U = 1.7 eV on Mn and 1.4 eV on Ti)", "starting_structure": "a calculated one from the Materials Project"}, "values": {"refractive_index_at_long_wavelengths": 1.83, "electronic_permittivity": 3.35, "refractive_index_at_589_nm": 1.89, "refractive_index_at_589_nm_by_polarisation": {"across c": 1.86, "along c": 1.95}, "birefringence_at_long_wavelengths": 0.069, "birefringence_at_589_nm": 0.088, "abbe_number": 14, "onset_of_direct_absorption_at_1_per_μm_eV": 2.91, "onset_above_band_gap_eV": 0.06, "onset_of_direct_absorption_at_10_per_μm_eV": 3.47, "direct_absorption_at_589_nm_per_μm": 0, "efficiency_of_an_ideal_solar_cell_0.5_μm_thick_by_direct_absorption_percent": 5.0}, "ground_state": {"method": "r²SCAN+U", "program": "dft", "energy_above_hull_meV_per_atom": 103, "magnetic_order": "ferrimagnetic", "kind_of_order_is_decided_in_this_method": false}, "notes_on_the_results": {"notes": ["Every transition is moved up by 0.95 eV, which makes the least direct gap 2.89 eV, as in HSE06. The band gap in HSE06 is 2.85 eV, and without phonons nothing is absorbed between the two.", "The transition across r²SCAN+U's least direct gap, at the zone-boundary point k = (0.5, 0, 0.5), is forbidden or nearly so: its Kane energy 2|p|²/m is under 0.01 eV. The first transition at that point whose mean Kane energy is 1 eV or more lies 2.47 eV higher.", "Some polarisation reaches 1 per μm at 2.90 eV, and at 3.22 eV all of them do, a spread of 0.32 eV. By axis, it is first reached at 3.16 eV across c and 2.90 eV along c. In between, the strongest absorption falls back to 0.16 per μm, at 3.13 eV.", "Up to 10 eV, the mean ε₂, smoothed by 0.1 eV, has peaks of 1.1 at 3.5 eV, 2.6 at 5.0 eV, 2.0 at 6.6 eV and 2.1 at 8.2 eV.", "Sunlight (AM1.5G) offers 2.7 mA/cm² above the band gap of 2.85 eV, of which a film 500 nm thick on a mirror, with no reflection at its front, absorbs 2.1. With only the radiative loss of a perfect absorber with that gap, a film's efficiency would be 5.0%.", "Spin–orbit coupling, which is left out, narrows the band gap by an estimated 0.17 eV, and may move the onsets by as much. The Abbe number would be lower, with the edge so near to blue light.", "The remaining notes are on the crystal's structure and ground state.", "The magnetic order is undecided, since the lowest states are too close to rank with confidence.", "The gap depends on the order: in r²SCAN+U and on the same k-points, another state, with opposed spins and no net moment, has a gap that is 0.09 eV narrower.", "The ground state's band edges weren't searched for again with spin–orbit coupling, so its gap with that may be too wide."]}, "run_times": {"this_property": ["HSE06 single point with band energies (36 atoms, 16 k-points, bands at 4 k-points, spin-polarised): 2.4 min on 16 vCPUs (AMD EPYC).", "r²SCAN+U single point with independent-particle optics (36 atoms, 128 k-points, 260 bands, k·p interpolation between the k-points, spin-polarised): 2.6 min on 16 vCPUs (AMD EPYC).", "r²SCAN+U single point with independent-particle optics (36 atoms, 128 k-points, 1 k-point for the optics, 71 empty bands, spin-polarised): 1.9 min on 16 vCPUs (AMD EPYC).", "Together these used 1.8 vCPU-hours."]}}